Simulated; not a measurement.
{"material": "amorphous SiO₂/largely crystalline HfO₂ with an oxide layer of 75% Nb and 25% Sc", "family": "dipole layers between amorphous silica and largely crystalline hafnia", "design": {"dopant": "Sc", "codopant": "Nb", "share": 75}, "added_cations_1e14_per_cm2": {"Nb": 5.44, "Sc": 1.81}, "method": "Learned potentials made this structure. NEP89 quenched the two films, and PET-MAD relaxed them, and then, with every mass set to 25 u, melted the middle of the stack at 5000 K, held it at 3200 K for 4.5 ps, cooled it to 1400 K in 9 ps and then to 100 K, and relaxed it. r²SCAN at 500 eV (PAW, Γ point, dipole correction) then relaxed it for up to 12 steps, towards 0.12 eV/Å. Atoms tagged 0 stayed where the potentials put them, and those tagged 2 moved as one body. The undoped stacks' and crystalline oxides' values were calculated beforehand in the DFT code, with the same PAW files. A threshold shift is the vacuum step of a blank, which is the same stack with a layer of HfO₂, less this stack's.", "check_against_measurements": "This method missed its check: for six elements, differences between mean shifts were 0.32 V off, where 0.25 was allowed and predicting no change gives 0.44. That supports a large change's direction, and not its size. The other quantities are unchecked. No measured shift was compared for Nb. Measured with Sc alone, in other stacks: −0.05 V for a whole film of its oxide, with fixed charge taken out (Adachi et al., ECS Transactions 11(4), 157, 2007).", "limits": "There is no silicon channel, gate metal or fixed charge, and the layer was put at the interface by hand. The potentials have no explicit long-range electrostatics. PET-MAD's energies favour large dipoles more than r²SCAN's do, so it probably exaggerates differences between layers. The slab's free faces can set its gap. The melt's height is fixed by an assumed volume for each oxide, which the added thickness mostly repeats.", "note": "This is one small glass. Its step scatters from glass to glass by 0.6 to 1.2 V, depending on the layer, so only the mean of many is a prediction. A state's shares are as the DFT code divides it among the atoms, and another division would give other shares.", "zero_of_the_shifts": "The blank only adds HfO₂ to HfO₂, which should shift nothing, yet its vacuum step lies 0.26 ± 0.05 V from that of the stack with no layer, for an unknown cause. So the zero of these shifts is unsure by about that much, and those from the blank were mostly more negative than the measured ones. This layer's mean shift is negative from the blank and positive from the stack with no layer, so the calculation doesn't show which way it moves a threshold.", "threshold_shift_of_all_cells_V": {"mean": -0.205, "standard_error": 0.066, "cells": 126, "mean_from_the_stack_with_no_layer": 0.056}, "r2SCAN": {"vacuum_step_hafnia_less_silica_eV": -2.256, "slab_gap_eV": 3.174, "highest_filled_state_shares": {"O": 0.95, "Si": 0.0, "Hf": 0.04, "Nb": 0.01, "Sc": 0.0}, "lowest_empty_state_shares": {"O": 0.34, "Si": 0.01, "Hf": 0.06, "Nb": 0.59, "Sc": 0.0}, "threshold_shift_V": 0.755, "largest_force_left_eV_per_angstrom": 1.978, "dopants": {"Nb": {"effective_coordination_number": 4.45, "oxygen_bond_angstrom": 1.906, "share_of_its_oxygens_on_Si": 0.19, "share_of_its_oxygens_on_Hf": 0.62}, "Sc": {"effective_coordination_number": 4.44, "oxygen_bond_angstrom": 2.031, "share_of_its_oxygens_on_Si": 0.62, "share_of_its_oxygens_on_Hf": 0.12}}, "Si_O_Si_bridges": 44, "oxygens_on_one_Si": 9, "O_O_bonds": 0}, "structure_from_the_learned_potentials": {"cell_angstrom": [10.5, 10.5, 30.0], "elements": "O Si O O O O Si O O O Si O O O Si O O Si O Si O Si O O O Si O Si Si O Si Si O O O O Si O O O O O Si O O O O O Si Si Si Si O O O O O O O O Si O O Si Si Si O O Si O Si O O Hf O Hf Hf Hf Hf O Hf O Hf Hf O O Hf O Hf O Hf O Hf O O Hf O O O Hf O Hf O O O O O O O O O O Hf O O O O O O O O O O O Hf Hf Hf O Hf O O Hf O O O O Hf O Hf O Hf O O O O O O O Nb O O O O O O O O O O O Sc Nb Nb O O Nb O Sc Nb Nb", "tags": "01010000100110100100010101110100001000111101111011010101101111101001001111221122122112121211222211111221222112212122211112221221111212111222212111111111111111111111111111", "positions_angstrom": [[2.121, 7.28, 5.452], [6.677, 9.353, 9.913], [10.264, 1.556, 8.187], [4.701, 3.34, 13.789], [2.691, 8.242, 7.941], [8.355, 8.876, 7.007], [4.831, 10.38, 6.336], [0.05, 10.174, 6.226], [7.208, 2.547, 13.339], [6.27, 8.581, 8.574], [0.687, 0.964, 6.963], [3.812, 0.001, 12.666], [1.345, 2.333, 10.09], [10.127, 7.461, 5.823], [1.093, 7.24, 11.648], [0.096, 8.623, 8.239], [5.405, 4.219, 6.602], [5.146, 5.26, 10.473], [1.073, 3.748, 7.792], [0.381, 2.865, 8.946], [3.674, 9.359, 5.757], [8.973, 3.746, 10.881], [3.021, 3.514, 5.929], [7.922, 8.749, 10.755], [0.8, 4.905, 5.468], [3.805, 4.139, 14.895], [6.586, 5.108, 13.44], [6.045, 3.615, 12.942], [0.868, 6.426, 6.036], [5.672, 3.958, 11.354], [1.425, 3.586, 6.217], [3.498, 0.993, 8.558], [4.831, 1.484, 5.862], [4.603, 10.494, 7.928], [7.071, 0.378, 9.446], [6.742, 6.724, 6.845], [9.913, 8.779, 6.777], [4.023, 2.496, 8.16], [3.449, 0.673, 10.126], [2.12, 3.225, 12.296], [8.142, 0.764, 11.74], [9.975, 2.926, 11.891], [6.857, 8.356, 7.089], [3.567, 5.25, 10.954], [1.164, 5.633, 11.859], [9.851, 3.965, 9.549], [6.087, 6.419, 11.148], [1.055, 6.288, 7.654], [2.515, 4.78, 12.127], [7.241, 6.01, 12.245], [1.317, 7.613, 8.544], [8.732, 8.48, 12.142], [0.813, 2.128, 5.814], [10.1, 7.771, 11.687], [2.126, 0.716, 7.706], [1.944, 7.921, 12.909], [5.642, 1.443, 11.338], [6.137, 9.443, 6.092], [7.742, 2.852, 10.31], [1.603, 7.501, 10.129], [4.535, 0.246, 11.277], [9.302, 3.902, 18.954], [2.968, 5.189, 13.65], [5.452, 5.758, 7.215], [7.139, 1.417, 10.682], [3.242, 7.932, 6.424], [4.287, 6.706, 6.608], [5.351, 9.407, 10.844], [4.372, 2.923, 6.617], [5.309, 5.519, 8.822], [0.974, 2.249, 11.669], [8.412, 5.115, 11.522], [2.935, 1.825, 19.334], [6.013, 5.561, 16.559], [2.496, 3.402, 22.527], [4.246, 4.816, 23.013], [4.092, 5.972, 19.03], [9.515, 2.682, 20.561], [4.246, 10.063, 23.026], [6.0, 5.928, 22.732], [6.032, 8.619, 20.44], [9.495, 3.398, 22.531], [0.746, 4.814, 23.013], [2.404, 8.486, 20.459], [9.674, 6.323, 18.04], [2.496, 0.676, 22.73], [9.44, 9.06, 20.093], [4.245, 8.69, 24.498], [7.644, 9.042, 16.294], [7.742, 3.441, 24.485], [1.233, 0.579, 19.082], [8.084, 1.794, 17.414], [9.497, 2.148, 24.115], [2.495, 8.65, 22.543], [4.243, 3.444, 24.484], [0.747, 10.062, 23.026], [10.285, 3.664, 16.12], [7.859, 4.764, 20.905], [6.977, 7.185, 16.307], [9.437, 5.975, 20.034], [0.288, 9.109, 18.349], [7.748, 4.814, 23.016], [0.746, 6.248, 24.544], [5.929, 4.938, 18.525], [4.247, 1.005, 24.543], [5.993, 3.404, 22.529], [5.994, 8.651, 22.543], [8.077, 7.486, 20.134], [7.519, 2.182, 20.485], [0.747, 1.004, 24.545], [0.749, 3.442, 24.483], [9.538, 0.79, 19.58], [2.496, 7.395, 24.122], [4.261, 4.338, 20.806], [7.752, 6.248, 24.546], [9.496, 0.671, 22.735], [5.998, 0.676, 22.732], [9.911, 1.722, 14.501], [5.683, 2.272, 18.849], [9.114, 9.625, 13.205], [0.166, 7.44, 20.458], [9.498, 5.926, 22.728], [9.494, 8.648, 22.541], [4.246, 6.249, 24.542], [6.21, 3.761, 20.291], [7.745, 10.062, 23.028], [5.997, 2.152, 24.113], [5.224, 6.869, 20.314], [2.324, 3.526, 20.348], [7.68, 9.957, 20.856], [0.547, 4.58, 20.822], [2.497, 2.152, 24.112], [2.725, 9.573, 18.727], [2.495, 5.928, 22.728], [3.079, 4.147, 18.496], [0.878, 9.869, 20.835], [7.334, 0.686, 19.014], [7.747, 1.003, 24.548], [9.498, 7.394, 24.122], [0.746, 8.689, 24.498], [5.998, 7.397, 24.124], [4.178, 9.403, 20.996], [7.742, 8.688, 24.499], [4.383, 7.399, 17.65], [7.844, 7.338, 12.917], [1.013, 0.771, 12.227], [2.468, 6.647, 19.815], [4.264, 5.689, 15.48], [4.13, 2.465, 17.808], [0.914, 2.055, 20.558], [5.691, 9.542, 16.384], [4.72, 3.536, 16.325], [2.437, 3.306, 15.348], [8.207, 9.486, 18.152], [1.466, 6.831, 16.206], [5.752, 9.943, 18.97], [7.536, 4.38, 16.204], [0.863, 1.568, 17.386], [3.197, 8.818, 15.527], [9.533, 8.326, 15.835], [2.078, 10.036, 13.287], [0.095, 7.65, 17.129], [4.067, 9.281, 17.102], [7.568, 0.131, 15.002], [1.717, 0.517, 14.974], [8.816, 3.459, 17.133], [3.814, 0.86, 17.022], [2.753, 7.006, 14.74], [1.012, 2.06, 15.587], [8.434, 0.968, 13.625]]}, "structure_after_r2SCAN": {"cell_angstrom": [10.5, 10.5, 30.0], "elements": "O Si O O O O Si O O O Si O O O Si O O Si O Si O Si O O O Si O Si Si O Si Si O O O O Si O O O O O Si O O O O O Si Si Si Si O O O O O O O O Si O O Si Si Si O O Si O Si O O Hf O Hf Hf Hf Hf O Hf O Hf Hf O O Hf O Hf O Hf O Hf O O Hf O O O Hf O Hf O O O O O O O O O O Hf O O O O O O O O O O O Hf Hf Hf O Hf O O Hf O O O O Hf O Hf O Hf O O O O O O O Nb O O O O O O O O O O O Sc Nb Nb O O Nb O Sc Nb Nb", "tags": "01010000100110100100010101110100001000111101111011010101101111101001001111221122122112121211222211111221222112212122211112221221111212111222212111111111111111111111111111", "positions_angstrom": [[2.121, 7.28, 5.452], [6.656, 9.46, 9.843], [10.264, 1.556, 8.187], [4.665, 3.612, 13.765], [2.691, 8.242, 7.941], [8.355, 8.876, 7.007], [4.831, 10.38, 6.336], [0.05, 10.174, 6.226], [7.176, 2.753, 13.193], [6.27, 8.581, 8.574], [0.687, 0.964, 6.963], [3.822, 0.176, 12.646], [1.314, 2.41, 10.15], [10.127, 7.461, 5.823], [1.076, 7.438, 11.624], [0.096, 8.623, 8.239], [5.405, 4.219, 6.602], [5.079, 5.364, 10.457], [1.073, 3.748, 7.792], [0.381, 2.865, 8.946], [3.674, 9.359, 5.757], [8.878, 3.85, 10.765], [3.021, 3.514, 5.929], [7.934, 8.904, 10.658], [0.8, 4.905, 5.468], [3.877, 4.536, 14.864], [6.598, 5.29, 13.382], [6.013, 3.824, 12.9], [0.868, 6.426, 6.036], [5.639, 4.088, 11.321], [1.425, 3.586, 6.217], [3.498, 0.993, 8.558], [4.831, 1.484, 5.862], [4.603, 10.494, 7.928], [6.998, 0.477, 9.312], [6.742, 6.724, 6.845], [9.913, 8.779, 6.777], [4.023, 2.496, 8.16], [3.37, 0.664, 10.114], [1.911, 3.407, 12.407], [8.027, 0.903, 11.584], [9.815, 2.977, 11.829], [6.857, 8.356, 7.089], [3.495, 5.32, 10.977], [1.086, 5.836, 11.916], [9.85, 3.997, 9.501], [6.009, 6.547, 11.111], [1.055, 6.288, 7.654], [2.408, 4.936, 12.149], [7.219, 6.163, 12.152], [1.317, 7.613, 8.544], [8.706, 8.659, 12.062], [0.813, 2.128, 5.814], [10.11, 8.016, 11.639], [2.126, 0.716, 7.706], [1.963, 8.167, 12.818], [5.545, 1.596, 11.168], [6.137, 9.443, 6.092], [7.652, 2.988, 10.15], [1.627, 7.548, 10.116], [4.513, 0.348, 11.232], [9.143, 4.331, 18.65], [2.896, 5.386, 13.644], [5.452, 5.758, 7.215], [7.032, 1.558, 10.515], [3.242, 7.932, 6.424], [4.287, 6.706, 6.608], [5.366, 9.527, 10.828], [4.372, 2.923, 6.617], [5.309, 5.519, 8.822], [0.861, 2.362, 11.702], [8.356, 5.24, 11.397], [2.576, 2.398, 18.951], [5.954, 6.121, 16.49], [2.139, 4.009, 22.186], [3.889, 5.424, 22.672], [3.603, 6.574, 18.666], [9.142, 3.163, 20.28], [3.889, 10.671, 22.686], [5.643, 6.536, 22.392], [5.548, 9.24, 20.1], [9.138, 4.006, 22.19], [0.389, 5.421, 22.672], [2.159, 9.04, 20.066], [9.55, 6.789, 17.843], [2.139, 1.284, 22.39], [9.066, 9.592, 19.827], [3.888, 9.297, 24.158], [7.683, 9.476, 16.046], [7.385, 4.048, 24.145], [0.908, 1.074, 18.815], [7.823, 2.262, 17.101], [9.14, 2.755, 23.774], [2.138, 9.258, 22.202], [3.886, 4.052, 24.143], [0.39, 10.669, 22.686], [10.252, 4.254, 15.741], [7.53, 5.27, 20.568], [6.954, 7.679, 16.016], [9.122, 6.517, 19.785], [0.014, 9.676, 18.214], [7.391, 5.421, 22.676], [0.389, 6.856, 24.203], [5.626, 5.762, 18.491], [3.89, 1.612, 24.202], [5.636, 4.011, 22.188], [5.637, 9.259, 22.202], [7.694, 8.001, 19.831], [7.152, 2.714, 20.15], [0.39, 1.611, 24.204], [0.392, 4.05, 24.143], [9.159, 1.293, 19.352], [2.139, 8.002, 23.782], [3.884, 4.982, 20.487], [7.395, 6.855, 24.206], [9.139, 1.278, 22.395], [5.641, 1.284, 22.392], [9.86, 2.115, 14.388], [5.273, 2.903, 18.538], [8.981, 9.823, 13.144], [-0.182, 7.988, 20.238], [9.14, 6.534, 22.388], [9.137, 9.255, 22.201], [3.889, 6.857, 24.202], [5.826, 4.292, 19.982], [7.388, 10.669, 22.688], [5.64, 2.759, 23.773], [4.018, 7.819, 20.206], [1.97, 4.061, 20.032], [7.225, 10.506, 20.524], [0.287, 5.194, 20.518], [2.14, 2.76, 23.772], [2.469, 10.17, 18.403], [2.138, 6.536, 22.387], [2.718, 4.754, 18.203], [0.596, 10.44, 20.551], [7.005, 1.255, 18.656], [7.39, 1.61, 24.208], [9.141, 8.002, 23.782], [0.389, 9.297, 24.158], [5.641, 8.004, 23.783], [3.855, 10.294, 20.662], [7.384, 9.296, 24.159], [4.318, 7.938, 17.394], [7.844, 7.486, 12.805], [0.9, 0.899, 12.296], [1.904, 7.446, 18.927], [4.267, 6.156, 15.312], [3.733, 3.026, 17.408], [0.566, 2.6, 20.253], [5.611, 9.946, 15.995], [4.903, 4.131, 16.256], [2.622, 3.68, 15.625], [7.919, 10.01, 17.928], [1.397, 7.189, 15.98], [5.393, 10.472, 18.541], [7.549, 4.968, 16.299], [0.357, 2.098, 17.132], [3.031, 9.295, 15.268], [9.628, 8.839, 15.865], [2.124, 10.276, 13.391], [0.19, 8.046, 17.128], [4.044, 9.836, 16.813], [7.558, 0.6, 14.847], [1.732, 1.088, 14.861], [8.838, 3.814, 16.842], [3.71, 1.348, 16.707], [2.733, 7.367, 14.601], [0.908, 2.579, 15.4], [8.462, 1.248, 13.41]]}, "run_times": ["melt and quench of 2 cells with the learned potential PET-MAD, 64 runs (170 atoms): 2,147 to 6,907 s each on 4 vCPUs (AMD EPYC, Intel Xeon).", "r²SCAN relaxation, 126 runs (170 atoms): 148 to 974 s each on 16 vCPUs (AMD EPYC, Intel Xeon).", "HSE06 single point, 4 runs (170 atoms): 543 to 800 s each on 16 vCPUs (AMD EPYC, Intel Xeon)."]}